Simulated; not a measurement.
{"material": "amorphous SiO₂/largely crystalline HfO₂ with an oxide layer of 75% Li and 25% Pb", "family": "dipole layers between amorphous silica and largely crystalline hafnia", "design": {"dopant": "Li", "codopant": "Pb", "share": 25}, "added_cations_1e14_per_cm2": {"Li": 5.44, "Pb": 1.81}, "method": "Learned potentials made this structure. NEP89 quenched the two films, and PET-MAD relaxed them, and then, with every mass set to 25 u, melted the middle of the stack at 5000 K, held it at 3200 K for 4.5 ps, cooled it to 1400 K in 9 ps and then to 100 K, and relaxed it. r²SCAN at 500 eV (PAW, Γ point, dipole correction) then relaxed it for up to 12 steps, towards 0.12 eV/Å. Atoms tagged 0 stayed where the potentials put them, and those tagged 2 moved as one body. The undoped stacks' and crystalline oxides' values were calculated beforehand in the DFT code, with the same PAW files. A threshold shift is the vacuum step of a blank, which is the same stack with a layer of HfO₂, less this stack's.", "check_against_measurements": "This method missed its check: for six elements, differences between mean shifts were 0.32 V off, where 0.25 was allowed and predicting no change gives 0.44. That supports a large change's direction, and not its size. The other quantities are unchecked. No measured shift was compared for Li. No measured shift was compared for Pb.", "limits": "There is no silicon channel, gate metal or fixed charge, and the layer was put at the interface by hand. The potentials have no explicit long-range electrostatics. PET-MAD's energies favour large dipoles more than r²SCAN's do, so it probably exaggerates differences between layers. The slab's free faces can set its gap. The melt's height is fixed by an assumed volume for each oxide, which the added thickness mostly repeats.", "note": "This is one small glass. Its step scatters from glass to glass by 0.6 to 1.2 V, depending on the layer, so only the mean of many is a prediction. A state's shares are as the DFT code divides it among the atoms, and another division would give other shares.", "zero_of_the_shifts": "The blank only adds HfO₂ to HfO₂, which should shift nothing, yet its vacuum step lies 0.26 ± 0.05 V from that of the stack with no layer, for an unknown cause. So the zero of these shifts is unsure by about that much, and those from the blank were mostly more negative than the measured ones.", "threshold_shift_of_all_cells_V": {"mean": -0.996, "standard_error": 0.079, "cells": 126, "mean_from_the_stack_with_no_layer": -0.726}, "r2SCAN": {"vacuum_step_hafnia_less_silica_eV": -2.271, "slab_gap_eV": 3.367, "highest_filled_state_shares": {"O": 0.93, "Si": 0.05, "Hf": 0.0, "Li": 0.02, "Pb": 0.0}, "lowest_empty_state_shares": {"O": 0.39, "Si": 0.0, "Hf": 0.6, "Li": 0.0, "Pb": 0.0}, "threshold_shift_V": 1.523, "largest_force_left_eV_per_angstrom": 0.608, "dopants": {"Li": {"effective_coordination_number": 2.87, "oxygen_bond_angstrom": 1.914, "share_of_its_oxygens_on_Si": 0.67, "share_of_its_oxygens_on_Hf": 0.33}, "Pb": {"effective_coordination_number": 2.89, "oxygen_bond_angstrom": 2.259, "share_of_its_oxygens_on_Si": 0.83, "share_of_its_oxygens_on_Hf": 0.33}}, "Si_O_Si_bridges": 43, "oxygens_on_one_Si": 10, "O_O_bonds": 0}, "structure_from_the_learned_potentials": {"cell_angstrom": [10.5, 10.5, 28.0], "elements": "O Si Si O Si Si O O O O O O O O Si Si O Si O O Si O Si O O O O O O O O O Si Si Si Si O Si O O O O O O O O O Si Si Si O O Si O Si Si Si O O Si O Si O O O O O O O O Si O O O O Hf O Hf Hf O O Hf O O Hf O O O O O O O O O Hf O O O O Hf Hf O Hf Hf Hf O O Hf O Hf O O Hf Hf Hf O Hf O Hf Hf O Hf O O O O O O O O O O O O Hf O O Hf O O Hf Hf O O Li Li O Pb O Li Li Pb O Li O O Li", "tags": "0011110101001001111010101000011110000011100111111000010001011110000010012121122121112112222211121212122112222122222112121111111221211112222112121111111111111", "positions_angstrom": [[3.792, 8.636, 7.688], [7.759, 6.128, 5.955], [9.672, 1.323, 9.55], [5.465, 9.383, 12.304], [0.023, 8.775, 9.002], [1.616, 7.592, 11.447], [2.529, 9.743, 5.759], [4.463, 5.212, 9.956], [0.84, 8.974, 7.563], [9.6, 7.396, 9.025], [9.82, 1.981, 8.091], [0.315, 0.647, 6.071], [1.119, 8.486, 10.172], [5.934, 2.507, 5.665], [5.158, 8.145, 8.43], [6.125, 0.373, 12.009], [7.663, 1.715, 15.194], [3.1, 1.714, 8.911], [5.256, 1.549, 12.581], [5.305, 6.587, 8.047], [0.831, 0.756, 14.332], [7.894, 6.068, 7.566], [5.312, 5.215, 11.383], [7.062, 10.428, 5.619], [6.322, 3.023, 9.588], [6.581, 5.103, 5.507], [7.075, 1.338, 7.817], [5.059, 8.904, 5.382], [7.426, 7.683, 5.546], [4.982, 8.46, 9.965], [3.12, 8.23, 11.906], [6.346, 0.511, 10.367], [7.653, 3.659, 10.251], [0.003, 4.905, 6.094], [1.467, 10.311, 6.844], [2.9, 5.617, 5.888], [6.392, 8.9, 7.687], [5.436, 4.038, 5.973], [5.417, 6.778, 11.879], [6.851, 4.59, 11.372], [8.571, 2.278, 10.371], [0.161, 3.307, 5.941], [8.515, 2.015, 5.768], [4.434, 4.416, 12.458], [0.697, 7.936, 12.749], [0.457, 1.562, 10.449], [2.796, 3.244, 8.96], [8.144, 0.339, 14.434], [6.074, 1.497, 9.078], [7.073, 1.446, 6.199], [10.377, 5.223, 7.693], [4.625, 1.343, 8.397], [3.629, 8.592, 6.052], [8.681, 4.796, 9.658], [6.535, 8.962, 6.048], [9.963, 1.967, 6.471], [4.356, 5.309, 8.312], [2.056, 3.212, 11.784], [9.2, 5.596, 5.373], [1.714, 1.693, 11.412], [2.978, 1.127, 10.512], [4.717, 8.199, 11.523], [9.627, 10.149, 9.355], [1.372, 5.433, 5.42], [4.016, 4.548, 5.301], [2.956, 5.472, 7.514], [5.168, 4.098, 7.588], [2.117, 0.875, 7.918], [9.762, 0.275, 14.175], [3.246, 7.139, 5.481], [9.157, 5.873, 8.546], [7.53, 0.273, 12.898], [4.316, 7.432, 22.699], [0.728, 3.842, 18.957], [0.818, 10.246, 22.654], [5.914, 10.366, 18.498], [7.875, 3.941, 18.914], [0.818, 3.626, 21.164], [4.318, 8.878, 21.177], [7.804, 9.42, 15.18], [6.07, 5.041, 20.682], [2.647, 5.139, 18.545], [9.932, 6.541, 16.836], [2.56, 3.594, 17.15], [4.317, 3.625, 21.166], [9.548, 3.996, 16.785], [4.297, 1.836, 15.603], [6.07, 10.291, 20.692], [0.817, 4.991, 22.639], [7.816, 10.245, 22.653], [7.82, 4.992, 22.639], [2.568, 5.04, 20.683], [7.971, 6.512, 18.462], [8.464, 6.789, 14.784], [2.586, 10.323, 18.65], [7.815, 2.188, 22.695], [6.108, 4.064, 16.898], [7.815, 7.432, 22.697], [6.414, 1.658, 17.834], [6.067, 6.288, 22.269], [8.08, 7.754, 16.44], [4.316, 2.186, 22.697], [0.818, 8.879, 21.179], [0.678, 2.678, 17.15], [7.799, 2.779, 16.96], [2.568, 2.511, 20.882], [9.568, 7.765, 20.887], [7.818, 8.879, 21.178], [9.566, 10.291, 20.697], [6.232, 5.406, 18.471], [6.067, 7.764, 20.886], [2.567, 10.292, 20.694], [9.567, 6.286, 22.269], [9.566, 1.044, 22.278], [2.567, 6.287, 22.269], [0.823, 9.087, 19.08], [9.6, 5.281, 18.529], [0.818, 2.188, 22.693], [9.648, 10.323, 18.523], [6.067, 1.04, 22.276], [2.614, 9.043, 17.13], [0.952, 7.739, 17.445], [7.78, 9.546, 18.879], [1.074, 1.007, 18.182], [0.797, 2.119, 15.23], [4.076, 1.086, 18.472], [9.761, 9.01, 17.047], [9.567, 2.512, 20.883], [4.322, 10.244, 22.651], [2.62, 6.538, 16.951], [4.319, 4.991, 22.639], [4.325, 9.026, 19.098], [0.903, 6.377, 18.898], [9.25, 1.552, 17.633], [4.334, 7.799, 17.358], [9.568, 5.04, 20.681], [6.066, 2.512, 20.882], [7.816, 3.627, 21.164], [2.568, 7.766, 20.887], [4.345, 3.909, 19.043], [4.521, 2.677, 17.278], [2.567, 1.042, 22.277], [5.414, 9.461, 16.85], [0.818, 7.432, 22.698], [3.505, 0.163, 15.506], [9.543, 5.42, 15.442], [1.8, 6.014, 11.226], [2.378, 4.864, 13.158], [1.408, 0.864, 12.772], [2.054, 9.254, 13.319], [2.085, 4.425, 10.115], [8.896, 8.071, 13.003], [6.127, 6.913, 16.861], [4.125, 2.665, 11.712], [1.806, 10.147, 14.91], [4.41, 6.364, 18.769], [5.508, 2.131, 14.266]]}, "structure_after_r2SCAN": {"cell_angstrom": [10.5, 10.5, 28.0], "elements": "O Si Si O Si Si O O O O O O O O Si Si O Si O O Si O Si O O O O O O O O O Si Si Si Si O Si O O O O O O O O O Si Si Si O O Si O Si Si Si O O Si O Si O O O O O O O O Si O O O O Hf O Hf Hf O O Hf O O Hf O O O O O O O O O Hf O O O O Hf Hf O Hf Hf Hf O O Hf O Hf O O Hf Hf Hf O Hf O Hf Hf O Hf O O O O O O O O O O O O Hf O O Hf O O Hf Hf O O Li Li O Pb O Li Li Pb O Li O O Li", "tags": "0011110101001001111010101000011110000011100111111000010001011110000010012121122121112112222211121212122112222122222112121111111221211112222112121111111111111", "positions_angstrom": [[3.792, 8.636, 7.688], [7.759, 6.128, 5.955], [9.694, 1.311, 9.558], [5.489, 9.41, 12.291], [0.034, 8.767, 8.993], [1.627, 7.579, 11.412], [2.529, 9.743, 5.759], [4.491, 5.204, 9.965], [0.84, 8.974, 7.563], [9.608, 7.388, 9.039], [9.82, 1.981, 8.091], [0.315, 0.647, 6.071], [1.162, 8.473, 10.13], [5.934, 2.507, 5.665], [5.158, 8.145, 8.43], [6.096, 0.402, 11.866], [7.906, 1.96, 14.832], [3.113, 1.733, 8.853], [5.197, 1.583, 12.368], [5.305, 6.587, 8.047], [0.978, 0.875, 14.117], [7.894, 6.068, 7.566], [5.333, 5.228, 11.39], [7.062, 10.428, 5.619], [6.316, 3.005, 9.613], [6.581, 5.103, 5.507], [7.075, 1.338, 7.817], [5.059, 8.904, 5.382], [7.426, 7.683, 5.546], [4.98, 8.438, 9.97], [3.126, 8.218, 11.914], [6.342, 0.435, 10.246], [7.658, 3.654, 10.246], [0.003, 4.905, 6.094], [1.467, 10.311, 6.844], [2.9, 5.617, 5.888], [6.392, 8.9, 7.687], [5.436, 4.038, 5.973], [5.421, 6.787, 11.909], [6.87, 4.597, 11.37], [8.592, 2.287, 10.355], [0.161, 3.307, 5.941], [8.515, 2.015, 5.768], [4.479, 4.386, 12.463], [0.667, 7.941, 12.673], [0.447, 1.474, 10.538], [2.802, 3.261, 8.936], [8.393, 0.658, 13.976], [6.07, 1.497, 9.049], [7.073, 1.446, 6.199], [10.377, 5.223, 7.693], [4.625, 1.343, 8.397], [3.629, 8.592, 6.052], [8.68, 4.799, 9.658], [6.535, 8.962, 6.048], [9.963, 1.967, 6.471], [4.356, 5.309, 8.312], [2.074, 3.184, 11.716], [9.2, 5.596, 5.373], [1.81, 1.648, 11.344], [3.027, 1.117, 10.409], [4.726, 8.208, 11.529], [9.644, 10.139, 9.347], [1.372, 5.433, 5.42], [4.016, 4.548, 5.301], [2.956, 5.472, 7.514], [5.168, 4.098, 7.588], [2.117, 0.875, 7.918], [9.943, 0.92, 13.585], [3.246, 7.139, 5.481], [9.157, 5.873, 8.546], [7.572, 0.479, 12.582], [4.907, 7.84, 22.24], [1.284, 4.272, 18.505], [1.409, 10.654, 22.195], [6.572, 10.704, 18.149], [8.427, 4.315, 18.44], [1.409, 4.034, 20.705], [4.909, 9.286, 20.718], [8.398, 9.625, 14.592], [6.661, 5.449, 20.223], [3.162, 5.57, 18.061], [10.498, 6.926, 16.295], [3.112, 3.981, 16.717], [4.908, 4.033, 20.707], [10.096, 4.347, 16.317], [4.535, 1.875, 15.402], [6.661, 10.699, 20.233], [1.408, 5.4, 22.18], [8.406, 10.653, 22.194], [8.411, 5.401, 22.18], [3.159, 5.448, 20.224], [8.461, 6.87, 17.947], [8.594, 6.953, 14.52], [3.206, 10.712, 18.183], [8.406, 2.596, 22.236], [6.606, 4.275, 16.417], [8.406, 7.84, 22.238], [7.009, 1.966, 17.428], [6.658, 6.696, 21.81], [8.375, 8.078, 16.103], [4.906, 2.594, 22.238], [1.409, 9.288, 20.72], [1.224, 3.044, 16.757], [8.33, 3.096, 16.492], [3.159, 2.919, 20.422], [10.159, 8.173, 20.428], [8.408, 9.287, 20.719], [10.157, 10.7, 20.238], [6.712, 5.644, 17.991], [6.658, 8.173, 20.427], [3.158, 10.7, 20.235], [10.158, 6.694, 21.81], [10.157, 1.452, 21.819], [3.158, 6.695, 21.81], [1.46, 9.47, 18.553], [10.154, 5.706, 18.004], [1.408, 2.596, 22.234], [10.247, 10.703, 18.101], [6.658, 1.448, 21.817], [3.386, 9.52, 16.587], [1.47, 8.212, 16.814], [8.406, 9.957, 18.624], [1.674, 1.428, 17.834], [1.337, 2.249, 14.921], [4.727, 1.447, 18.201], [10.108, 9.318, 16.74], [10.157, 2.921, 20.424], [4.912, 10.652, 22.192], [3.198, 6.965, 16.479], [4.909, 5.399, 22.18], [4.918, 9.415, 18.631], [1.442, 6.823, 18.324], [9.828, 1.893, 17.14], [4.947, 8.11, 16.957], [10.159, 5.448, 20.222], [6.656, 2.92, 20.424], [8.407, 4.035, 20.705], [3.159, 8.174, 20.428], [4.939, 4.297, 18.567], [5.044, 2.95, 16.895], [3.158, 1.45, 21.818], [6.602, 9.425, 16.622], [1.408, 7.84, 22.239], [3.407, 0.398, 15.078], [9.979, 5.803, 14.959], [1.819, 6.001, 11.195], [2.402, 4.821, 13.107], [1.844, 0.754, 12.703], [1.956, 9.245, 13.228], [1.999, 4.425, 10.051], [8.831, 8.175, 12.723], [6.51, 6.94, 16.379], [4.14, 2.736, 11.444], [1.522, 10.048, 14.881], [4.919, 6.749, 18.395], [5.508, 2.426, 13.902]]}, "run_times": ["melt and quench of 2 cells with the learned potential PET-MAD, 64 runs (157 atoms): 3,296 to 5,521 s each on 4 vCPUs (AMD EPYC, Intel Xeon).", "r²SCAN relaxation, 126 runs (157 atoms): 100 to 691 s each on 16 vCPUs (AMD EPYC, Intel Xeon).", "HSE06 single point, 4 runs (157 atoms): 333 to 671 s each on 16 vCPUs (AMD EPYC, Intel Xeon)."]}